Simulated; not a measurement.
{"formula": "Ca3Pd2Ga2", "space_group": "Pbcm", "property": "phonon-limited electrical resistivity", "method": {"name": "Harmonic phonons and their coupling to the electrons by linear response in PBEsol, without spin–orbit coupling, and then the Boltzmann equation, whose result our own script scales to the converged plasma energy", "program": "dft", "known_error": "In our tests on 16 compounds, which were without spin–orbit coupling, it gave 0.45 to 1.6 times the measured resistivities, and typically 0.75 times."}, "notes": ["The mesh of phonons stands for a supercell 14 Å wide. The electrons' smearing of 0.4 eV, with which the phonons were calculated, can hide a weak charge-density wave. For the sums over the Fermi surface, the phonons and their coupling were interpolated onto a much denser mesh.", "The resistivity that is given without an axis is the inverse of the conductivity's mean over directions, the mean free path is a mean too, and the plasma energy a root mean square.", "In our tests on 19 superconductors, which were without spin–orbit coupling, λ in PBEsol missed the value inferred from experiment by a factor of 1.4 on average.", "It's in PBEsol since the DFT code's linear response in r²SCAN, as we've set it up, could have outlasted the time that we give a run."], "caution": "Some of these results are doubtful; see the notes after them.", "values": {"resistivity_300K_microohm_cm": 62, "resistivity_by_axis_300K_microohm_cm": {"a": 140, "b": 36, "c": 73}, "resistivity_rise_300K_percent_per_K": 0.35, "resistivity_77K_microohm_cm": 12, "resistivity_of_8nm_wire_along_best_of_three_axes_300K_microohm_cm": 55, "current_weighted_mean_free_path_300K_nm": 5.4, "drude_lifetime_300K_fs": 15, "electronic_thermal_conductivity_by_wiedemann_franz_300K_W_per_m_K": 12, "plasma_energy_eV": 2.3, "plasma_energy_by_axis_eV": {"a": 1.5, "b": 3.0, "c": 2.0}, "root_mean_square_fermi_speed_1e6_m_per_s": 0.31, "states_of_both_spins_at_fermi_level_per_eV_per_atom": 0.44, "electron_phonon_coupling_lambda": 0.26, "transport_electron_phonon_coupling": 0.26, "phonon_energy_below_which_half_of_the_transport_coupling_lies_meV": 12, "phonon_energy_below_which_half_of_the_resistivity_at_77K_lies_meV": 12}, "structure": {"cell": {"a": 5.777, "b": 7.904, "c": 13.84}, "sites": [["Ca", "4d", 0.1365, 0.2436, 0.25], ["Ca", "8e", 0.3591, 0.6064, 0.5992], ["Pd", "8e", 0.1323, 0.5321, 0.0916], ["Ga", "4c", 0.1276, 0.25, 0], ["Ga", "4d", 0.3506, 0.5937, 0.25]], "relaxed_in": "r²SCAN", "starting_structure": "a calculated one from the Materials Project"}, "ground_state": {"method": "r²SCAN", "program": "dft", "energy_above_hull_meV_per_atom": 0, "magnetic_order": "none"}, "notes_on_the_results": {"notes": ["The values aren't for the structure given, but for the one to which it relaxes again in PBEsol, where its volume is 2.4% smaller.", "In μΩ cm, the resistivity is 1207 times the transport coupling, λ_tr, over the square of the plasma energy in eV, times 0.97 for how fully 300 K excites the phonons, and times 1.02 for the rest: the current favours the states that scatter least, and the bands change within kT of the Fermi level. The rise with temperature and the value at 77 K are by Ziman's formula, which at 77 K lay 10 to 80% above the full Boltzmann equation in our tests.", "The wire is a square one along b, the best of three directions at right angles, whose walls scatter every electron diffusely. Wires in other directions may differ: in our two tests on cubic metals, they gave up to 7% more in NiAl, and about twice as much in ReO₃.", "The mean free path isn't scaled to the converged plasma energy, and its convergence with the mesh for the Fermi surface wasn't checked. With an eighth of the points on the mesh for the Fermi surface, the resistivity comes out within 1%, and the wire's differs by under 1%. The full mesh's density of states is within 3% of the converged one. The phonons' own mesh wasn't refined. At q = (0, 0, 0.5), q = (0, 0.5, 0), q = (0, 0.5, 0.5), q = (0.5, 0, 0.5), q = (0.5, 0.5, 0) and q = (0.5, 0.5, 0.5) in the reciprocal axes of the cell that is given, where a distortion would double the primitive cell, the phonons are merely interpolated, so an instability there could be missed."]}, "run_times": {"this_property": ["PBEsol single point (28 atoms, 18 k-points): 12 s on 4 vCPUs (Intel Xeon).", "PBEsol single point (28 atoms, 150 k-points): 21 s on 16 vCPUs (AMD EPYC).", "PBEsol relaxation (28 atoms, 60 k-points, 5 steps): 21 s on 16 vCPUs (AMD EPYC).", "PBEsol DFPT electron–phonon coupling with its ground state, Boltzmann resistivity and Eliashberg equations (28 atoms, 32 k-points, 4-point q-mesh, 864-point fine k- and q-mesh): 74 min on 60 vCPUs (Intel Xeon).", "Together these used 74 vCPU-hours."]}}